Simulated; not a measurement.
{"formula": "SrCa2RhIn", "space_group": "P4/mmm", "property": "electric field gradients and quadrupole couplings", "method": {"name": "r²SCAN", "program": "dft", "known_error": "These runs use the DFT code's usual PAW data, as the ground state did."}, "notes": ["The gradients are for atoms at rest. Vzz is the tensor's principal value of largest size. A coupling is the size of eQVzz/h, for the isotope's tabulated quadrupole moment Q (Stone, IAEA, INDC(NDS)-0833, 2021).", "Spin–orbit coupling is left out, which can move the gradients at and beside In. In our tests it moved some heavy elements' by next to nothing, and Bi's in Bi₂Se₃ by over half.", "The gradients are those of the magnetic state, whose order, uneven filling of the orbitals or slight distortion can give a site a gradient or an asymmetry that the structure's symmetry forbids. Where it makes a site's atoms differ, the largest is given. An NQR line leaves out the hyperfine field of that order, which would split it.", "The remaining notes are on the crystal's structure and ground state.", "r²SCAN can give a metal moments that are too large, or that the real one lacks, and can choose the wrong order."], "caution": "Some of these results are doubtful; see the notes after them.", "structure": {"cell": {"a": 5.411, "c": 5.356}, "sites": [["Sr", "1a", 0, 0, 0], ["Ca", "2e", 0, 0.5, 0.5], ["Rh", "1d", 0.5, 0.5, 0.5], ["In", "1c", 0.5, 0.5, 0]], "relaxed_in": "r²SCAN", "starting_structure": "a calculated one from the Alexandria database"}, "values": {"sites": {"Sr": {"Vzz_1e21_V_per_m2": null}, "Ca": {"Vzz_1e21_V_per_m2": -4.63, "asymmetry": 0.11, "isotope": "43Ca", "quadrupole_coupling_size_MHz": 4.57, "highest_NQR_line_MHz": 0.977}, "Rh": {"Vzz_1e21_V_per_m2": -17.9, "asymmetry": 0.0}, "In": {"Vzz_1e21_V_per_m2": -28.6, "asymmetry": 0.0, "Vzz_axis": "along c (towards a neighbouring Rh)", "isotope": "115In", "quadrupole_coupling_size_MHz": 533, "highest_NQR_line_MHz": 88.9}}}, "ground_state": {"method": "r²SCAN", "program": "dft", "energy_above_hull_meV_per_atom": 91, "magnetic_order": "ferromagnetic"}, "notes_on_the_results": {"notes": ["In 10²¹ V/m², Vzz comes out as +0.02 (asymmetry 0.00) at Sr. That isn't given as a value, since it changes much with the k-points.", "By Löwdin's projections in the DFT code, In's p orbital along the axis of Vzz holds 1.01 electrons, and the two across it 0.77 each on average. These counts move charge from anions to cations, so they compare only between sites with like neighbours, and to about 0.03 electron. In our tests such counts followed large changes of a gradient, but not always those of about 10%.", "At Ca and Rh, a coarser mesh of k-points may change the gradient by up to a quarter, or by 0.04 × 10²¹ V/m² where it is small."]}, "run_times": {"this_property": ["r²SCAN single point with electric field gradients (5 atoms, 2,420 k-points, spin-polarised): 98 s on 4 vCPUs (Intel Xeon).", "r²SCAN single point with electric field gradients on a coarser k-mesh as a check (5 atoms, 1,152 k-points, spin-polarised): 1.9 min on 4 vCPUs (Intel Xeon).", "r²SCAN single point, 2 runs (5 atoms, 588 k-points, spin-polarised): 59 to 71 s each on 4 vCPUs (AMD EPYC).", "Together these used 23 vCPU-minutes."]}}